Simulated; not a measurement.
{"formula": "CsAc2(IO6)(O2)", "space_group": "P2/m", "property": "refractive index and optical absorption", "method": {"name": "r²SCAN by independent particles, moved to HSE06's gap, without excitons, local fields, phonons or spin–orbit coupling", "program": "dft", "known_error": "In our tests on 54 crystals with direct gaps over 1.2 eV, it missed the refractive index measured below the gap by 3% on average, while Abbe numbers were about a quarter too high, and absorption near the edge was often only half the measured."}, "notes": ["If p, d or f levels of I form a band edge, spin–orbit coupling mixes them, which can brighten a weak or forbidden transition, though not one that parity forbids, and can shrink the spread between polarisations.", "The onsets share the error of HSE06's gap. In our tests on 150 semiconductors to which it gave 1 to 4 eV, HSE06 missed the measured gap by 0.3 eV on average, and was up to about 1 eV too narrow in ionic ones.", "Coordinates of k are in the reciprocal axes of the conventional cell.", "The remaining notes are on the crystal's structure and ground state.", "The gap in r²SCAN is typically 20 to 30% too narrow, by our tests."], "caution": "Some of these results are doubtful; see the notes after them.", "structure": {"cell": {"a": 4.654, "b": 5.436, "c": 8.138, "beta": 105.76}, "sites": [["Cs", "1a", 0, 0, 0], ["Ac", "2n", 0.3872, 0.5, 0.6966], ["I", "1c", 0, 0, 0.5], ["O", "2m", 0.3259, 0, 0.6946], ["O", "2n", 0.3355, 0.5, 0.9931], ["O", "4o", 0.1663, 0.2582, 0.3979]], "relaxed_in": "r²SCAN", "starting_structure": "a calculated one from the Alexandria database"}, "values": {"refractive_index_at_long_wavelengths": 1.86, "electronic_permittivity": 3.46, "refractive_index_at_589_nm": 1.89, "refractive_index_at_589_nm_by_polarisation": {"at 21° from a": 1.87, "at 37° from c": 1.89, "along b": 1.9}, "birefringence_at_long_wavelengths": 0.025, "birefringence_at_589_nm": 0.028, "abbe_number": 46, "onset_of_direct_absorption_at_1_per_μm_eV": 4.62, "onset_above_band_gap_eV": 1.0, "onset_of_direct_absorption_at_10_per_μm_eV": 5.39, "direct_absorption_at_589_nm_per_μm": 0, "efficiency_of_an_ideal_solar_cell_0.5_μm_thick_by_direct_absorption_percent": 0.0}, "ground_state": {"method": "r²SCAN", "program": "dft", "energy_above_hull_meV_per_atom": 13, "magnetic_order": "none"}, "notes_on_the_results": {"notes": ["Every transition is moved up by 1.20 eV, which makes the least direct gap 4.02 eV, as in HSE06. The band gap in HSE06 is 3.62 eV, and without phonons nothing is absorbed between the two.", "The transition across r²SCAN's least direct gap, at the zone-boundary point k = (0.5, 0, 0), is weak: its Kane energy 2|p|²/m is 0.06 eV, as a mean over polarisations. No transition at that point up to 3.0 eV higher has a mean Kane energy of 1 eV.", "Direct absorption that is under 1 per μm, but can still matter in a thick piece, begins at the least direct gap of 4.02 eV.", "Some polarisation reaches 1 per μm at 4.11 eV, but from 4.20 to 4.58 eV none does, and only at 5.16 eV do they all. The first polarisation lies along b and the last at 36° from c, 90° apart. In between, the strongest absorption falls back to 0.28 per μm, at 4.36 eV.", "Up to 11 eV, the mean ε₂, smoothed by 0.1 eV, has peaks of 0.94 at 5.7 eV, 2.1 at 8.0 eV and 7.4 at 10.8 eV.", "A weaker band lies below the main absorption, and the onset at 1 per μm may be either's."]}, "run_times": {"this_property": ["HSE06 single point with band energies (12 atoms, 60 k-points, bands at 7 k-points): 33 s on 16 vCPUs (Intel Xeon).", "r²SCAN single point with independent-particle optics, 2 runs (12 atoms, 90 k-points): 31 s (1 k-point for the optics, 45 empty bands) and 14 min (65 empty bands, k·p interpolation between the k-points) on 4 vCPUs (Intel Xeon).", "Together these used 67 vCPU-minutes."]}}